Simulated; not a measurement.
{"step": "Al(N(CH3)2)3* → Al(N(CH3)2)2* + N(CH3)2*", "face": "θ-CuAl₂(001)", "about": "Part of a network of reactions for the thermal atomic layer deposition of CuAl2 on itself. The slab was cut from the crystal at rev-vdW-DF2's lattice (a = 6.044, c = 4.870 Å), and is 7.1 Å thick, with its lowest 55% of atoms held and Al outermost. In rev-vdW-DF2 it had the lowest surface energy of 29 endings of 9 low-index faces that aren't polar, each in its smallest cell, at chemical potentials midway between those of the film's equilibria with its two neighbouring solids. In rev-vdW-DF2's tests of this slab with Cl, CO and an adatom, a finer k-mesh than the energies' moved an energy of adsorption by up to 0.07 eV (5.8%), a wider cell (where the site was the same) by 0.02 eV (1.8%), and more held layers by 0.10 eV (8.0%), where the percentages are of those energies' mean size. The film is taken to be this form of the crystal, though it may grow in another, or be amorphous.", "method": "Plane-wave PAW DFT in our DFT code. rev-vdW-DF2 made the structures and vibrations, from starts that learned potentials proposed, and r²SCAN+rVV10, optB88-vdW and RPBE are single points on those structures. optB88-vdW is close kin to rev-vdW-DF2, so their agreement shows little, and RPBE has no dispersion, so it binds large fragments too weakly. A star marks what is adsorbed. Each fragment is alone in its cell on a clean face, where a film that grows is crowded and rough. Energies are electronic, with no zero-point energy unless they say so. The slab is Al80Cu30, with its lowest 60 atoms held, in a cell of 1.83 nm² by 27.5 Å, with a dipole correction. Its k-mesh is 2×2 shifted for structures and 3×3 for energies, which are extrapolated from a Gaussian smearing of 0.2 eV. Each energy had a search for lower electronic states. rev-vdW-DF2's also tested for a magnet, and the other methods have spin only where it found one. Wavenumbers are with the slab held still, so by the reduced mass the stretch of a bond to one of its atoms is too low, by up to about half where that atom is much the lighter. Reactants and products are each at their lowest found, and apart, from runs that aren't among those timed here. For a metal complex that any cycle doses, a whole silane, H2, O2, O3 and N2O, that is only among the forms in which it lands from the gas. Free molecules and solids were relaxed in rev-vdW-DF2 too, in cells and meshes of their own, and each method has one cutoff for them and the slab. Atoms count as bonded within 1.22 times the sum of their covalent radii plus 0.1 Å, and hollows of different stacking aren't told apart.", "search": "The learned potential PET-MAD began 18 scans and 40 guesses with the bonds half made, and refined the lowest, which it also tried at 24 other places. Another learned potential climbed from 32 copies of the lowest tops. DFT tried 3 of the lowest paths, and a lower one may exist. Moves between sites and conformers are taken to be faster than the step. One calculator jumped between all these structures, which is the likely cause of any warning on its trajectory's energy.", "known_errors": ["Against 15 barriers of small molecules on Ru, Rh, Ir and NiAl, derived from measurements (three are those of functionals that match molecular beams, one of them RPBE), the mean absolute error was 0.41 eV (46% of the mean size) in rev-vdW-DF2, 0.50 (55%) in r²SCAN+rVV10, 0.35 (39%) in optB88-vdW and 0.16 (18%) in RPBE. On average rev-vdW-DF2 put the 7 from the gas 0.56 eV (77%) too low, the 5 splittings on the surface 0.29 eV (31%) too low and the 3 recombinations 0.28 eV (22%) too high. In rev-vdW-DF2, 29 differences between them of over 0.2 eV (0.87 on average) were 58% off, and 86% had the right sign. So rev-vdW-DF2 missed our pass mark (0.2 eV and 25%, with differences under 50% off and 85% right in sign). RPBE met it. Trends between faces are barely tested. No measured case had a halogen, a precursor or a large ligand, or was on Mo or a silicide.", "In all 26 whole reactions that were checked against tabulated enthalpies (of metal halides, carbonyls and RuO₄), all four methods put the way from the gaseous precursor to the film too far uphill, by a mean 1.6 to 1.9 eV a molecule (47% to 57% of the mean size). Their spread doesn't show this error, and how it's shared among the steps is unknown.", "A random 162 steps were searched again on PET-MAD alone, about three times as hard and from another seed. In rev-vdW-DF2 its top was over 0.1 eV lower (about 14% of a typical barrier) in 24, and that much higher in 11. Only 10 of the lower ones were converged saddles that lead to the products, and those were at most 0.5 eV lower.", "As a test of the program alone, VASP made r²SCAN+rVV10 single points on the same structures for 1099 steps of smaller fragments without spin. Its barriers differed from our DFT code's by a mean 0.004 eV (0.6% of their mean size), and by at most 0.03."], "outcome": "The top is a saddle that was converged on DFT's forces, with a negative curvature along its mode. DFT relaxations from its two sides gave the structures before and after it. Those could stop at 0.05 eV/Å, so either may be a shelf and no true minimum.", "top_above_the_reactants_eV": {"rev-vdW-DF2": 0.87, "r²SCAN+rVV10": 1.09, "optB88-vdW": 0.84, "RPBE": 0.59, "range": "0.50 eV, 59% of their mean size (0.25 eV without RPBE)"}, "top_above_the_free_molecule_eV": {"rev-vdW-DF2": -1.82, "r²SCAN+rVV10": -1.83, "optB88-vdW": -1.95, "RPBE": -0.48, "range": "1.47 eV, 97% of their mean size (0.13 eV without RPBE)", "signs": "agree"}, "reaction_energy_eV": {"rev-vdW-DF2": 0.05, "r²SCAN+rVV10": 0.07, "optB88-vdW": 0.06, "RPBE": 0.04, "range": "0.03 eV, of values near zero (0.02 eV without RPBE)", "signs": "agree"}, "rates": {"about": "By transition-state theory, at kT/h over the highest in free energy of the top and the two sides, with no tunnelling, diffusion or count of equivalent paths. Where two fragments meet, a constant is per site, and is to be multiplied by both coverages. The adsorbate's atoms vibrate harmonically on a rigid slab, with imaginary modes and those under 50 cm⁻¹ raised to that, which understates the entropy of what is loosely bound.", "°C": [200, 300, 400], "forward": {"rev-vdW-DF2_zero_point_change_to_the_top_eV": -0.05, "rev-vdW-DF2_prefactor_over_the_top_at_300_°C_per_s": "1.5e+13", "log10_rate_constant_per_s": {"rev-vdW-DF2": [4.4, 6.0, 7.1], "r²SCAN+rVV10": [2.0, 4.0, 5.4], "optB88-vdW": [4.7, 6.2, 7.3], "RPBE": [7.3, 8.4, 9.1], "range": [5.3, 4.4, 3.7], "range_without_RPBE": [2.7, 2.2, 1.9]}}, "backward": {"rev-vdW-DF2_zero_point_change_to_the_top_eV": -0.01, "rev-vdW-DF2_prefactor_over_the_top_at_300_°C_per_s": "2.6e+13", "log10_rate_constant_per_s": {"rev-vdW-DF2": [4.8, 6.3, 7.4], "r²SCAN+rVV10": [2.7, 4.6, 5.9], "optB88-vdW": [5.2, 6.6, 7.7], "RPBE": [7.7, 8.7, 9.4], "range": [5.0, 4.1, 3.5], "range_without_RPBE": [2.5, 2.0, 1.8]}}, "from_the_gas": {"about": "Of an ideal gas that is trapped at every collision, and then either leaves or takes this step, on 15 sites a nm².", "collisions_per_site_and_s_at_10_Pa": [6400.0, 5800.0, 5400.0], "log10_chance_per_collision": {"rev-vdW-DF2": [0.0, 0.0, 0.0], "r²SCAN+rVV10": [0.0, 0.0, 0.0], "optB88-vdW": [0.0, 0.0, 0.0], "RPBE": [-1.3, -2.0, -2.5], "range": [1.3, 2.0, 2.5], "range_without_RPBE": [0.0, 0.0, 0.0]}}}, "in_rev-vdW-DF2": {"apart": {"Al(N(CH3)2)3*": "Al to 3 Al; N to 1 Al (×2)", "Al(N(CH3)2)2*": "Al to 4 Al; N to 1 Al (×2)", "N(CH3)2*": "N to 2 Al"}, "along_the_path": {"before": {"eV_against_the_top_on_the_structures_mesh": -0.59, "parting_Al1–N6_Å": 2.01, "bonded": "Al to 2 Al; N to 1 Al (×2)"}, "top": {"eV_against_the_top_on_the_structures_mesh": 0.0, "parting_Al1–N6_Å": 3.19, "bonded": "Al to 3 Al; N to 1 Al (×2)"}, "after": {"eV_against_the_top_on_the_structures_mesh": -0.12, "parting_Al1–N6_Å": 4.31, "bonded": "Al to 3 Al; N to 1 Al (×2)"}}, "at_the_top": {"bonds_to_the_slab_Å": {"Al1–Al(s)": [2.54, 2.89, 3.15], "N6–Al(s)": [1.89], "N24–Al(s)": [2.04]}, "own_bonds_Å": {"C2–N6": 1.46, "N6–C7": 1.46, "Al1–N15": 1.8, "C11–N15": 1.46, "N15–C16": 1.45, "Al1–N24": 1.97, "C20–N24": 1.49, "N24–C25": 1.48}, "bader_charge_e": -1.35, "bader_charges_e": {"Al1": 1.15, "C2": 0.33, "N6": -1.36, "C7": 0.33, "C11": 0.34, "N15": -1.4, "C16": 0.37, "C20": 0.28, "N24": -1.51, "C25": 0.29}, "work_function_eV": {"clean": 4.06, "with_it": 3.66}, "largest_move_of_a_slab_atom_Å": 0.64, "wavenumbers_cm-1": "77i 51 63 70 77 84 99 117 132 164 172 186 197 198 220 236 238 250 258 262 277 282 295 321 357 375 451 492 502 628 878 920 967 1009 1033 1051 1071 1074 1076 1088 1109 1119 1122 1135 1156 1197 1207 1254 1378 1379 1390 1401 1403 1409 1414 1416 1417 1423 1427 1432 1433 1438 1447 1450 1454 1467 2830 2833 2850 2856 2875 2881 2889 2895 2900 2903 2947 2954 2955 2963 2966 2985 3007 3021", "structure_Å": "Al1 0.00 0.00 2.31; C2 3.42 -0.10 3.09; H3 3.11 -1.00 2.54; H4 4.52 -0.14 3.23; H5 2.96 -0.15 4.10; N6 2.99 1.11 2.39; C7 3.29 2.27 3.22; H8 2.73 2.22 4.18; H9 3.01 3.21 2.72; H10 4.37 2.34 3.48; C11 0.38 -2.25 3.94; H12 -0.41 -2.88 4.38; H13 1.30 -2.41 4.54; H14 0.58 -2.63 2.92; N15 -0.01 -0.85 3.90; C16 -0.25 -0.33 5.23; H17 0.64 -0.45 5.88; H18 -1.09 -0.85 5.73; H19 -0.49 0.74 5.20; C20 -2.28 1.65 2.97; H21 -2.84 0.80 2.55; H22 -2.21 1.51 4.06; H23 -2.85 2.58 2.77; N24 -0.93 1.74 2.36; C25 -0.18 2.82 3.03; H26 -0.06 2.61 4.11; H27 0.82 2.92 2.58; H28 -0.71 3.79 2.92; Al(s) -1.94 -0.85 -0.02; Al(s) 1.04 -0.78 0.13; Al(s) -1.10 1.79 0.33; Al(s) 3.19 1.31 0.52"}}, "notes": ["Whatever has over nine atoms other than H is in a wider cell than the rest. Each energy is taken against its own cell's clean slab."], "run_times": ["a search for a fragment's poses with the learned potential PET-MAD (138 atoms): 2,027 s on 16 vCPUs (AMD EPYC).", "a search for a step's saddles with the learned potential PET-MAD (138 atoms): 1,009 s on 16 vCPUs (Intel Xeon).", "rev-vdW-DF2 search for a saddle and its ends in our DFT code, with the learned potential PET-MAD choosing the steps (138 atoms): 959 s on 16 vCPUs (AMD EPYC).", "rev-vdW-DF2 relaxation of a slab in our DFT code (110 atoms): 31 s on 16 vCPUs (AMD EPYC).", "rev-vdW-DF2 single point on a slab in our DFT code, with a search for lower electronic states, 3 runs (110 to 138 atoms): 26 to 417 s each on 16 vCPUs (AMD EPYC, Intel Xeon).", "r²SCAN+rVV10 single point on a slab in our DFT code, with a search for lower electronic states, 2 runs (110 to 138 atoms): 165 to 276 s each on 16 vCPUs (AMD EPYC).", "optB88-vdW single point on a slab in our DFT code, with a search for lower electronic states, 2 runs (110 to 138 atoms): 61 to 79 s each on 16 vCPUs (AMD EPYC).", "RPBE single point on a slab in our DFT code, with a search for lower electronic states, 2 runs (110 to 138 atoms): 47 to 72 s each on 16 vCPUs (AMD EPYC).", "searches for saddles and their ends with a learned potential, and not DFT (138 atoms): 10 s on one shared H100.", "rev-vdW-DF2 force constants of an adsorbate by finite differences in our DFT code, 5 runs (138 atoms): 783 to 2,930 s each on 16 vCPUs (AMD EPYC, Intel Xeon)."]}